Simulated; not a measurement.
{"formula": "MgGeO3", "space_group": "Cmcm", "property": "point defect", "of": {"defect": "O vacancy", "site": ["O", "8f", 0, 0.3691, 0.5599]}, "method": {"name": "DD-RSH-CAM supercell at one k-point, with the atoms held where r²SCAN left them after a search in PBEsol, and corrected for its size", "program": "VASP 6.6.1, with our DFT code for the band gap and the permittivities, and pydefect 0.10.1 for the correction", "known_error": "Seven anion vacancies' levels were 0.2 eV from measured ones on average."}, "notes": ["Charges from +2 to −2 were calculated, in a supercell of 120 atoms whose images lie 10.9 Å apart. There, at one mean-value k-point, away from Γ, VASP relaxed twelve defect structures with PBEsol, and then, with r²SCAN, the best at each charge that the defect held. A relaxation stops, often at its first step in the second functional, once it is predicted to gain under 4 meV more in the first or 8 meV in the second, and that gain is counted. One that runs out of steps may have up to 50 meV left. The size correction (after Kumagai and Oba) uses a static permittivity of 11 to 36 by axis. Of two sites it is on the one that is lowest at a charge of +2, by 0.03 eV in PBEsol. Its other charges were started only there, and on another site its levels may differ.", "In our tests on nine oxides of Zn, Cd or main-group metals, DD-RSH-CAM's gap was always wider than the measured one, by 0.7 eV on average. So this gap may be too wide, and levels may lie nearer one edge or both than is given.", "The remaining notes are on the crystal's structure and ground state.", "The gap in r²SCAN is typically 20 to 30% too narrow, by our tests."], "caution": "Some of these results are doubtful; see the notes after them.", "values": {"host_band_gap_eV": 6.25, "stable_charges": [2, 0, -2], "further_charges_may_be_stable": true, "transition_levels": [{"charges": "+2/0", "above_valence_band_eV": 4.24, "below_conduction_band_eV": 2.0}, {"charges": "0/-2", "above_valence_band_eV": 5.48, "below_conduction_band_eV": 0.76}]}, "structure": {"cell": {"a": 2.809, "b": 9.342, "c": 6.931}, "sites": [["Mg", "4c", 0, 0.26, 0.25], ["Ge", "4a", 0, 0, 0], ["O", "4c", 0, 0.9169, 0.25], ["O", "8f", 0, 0.3691, 0.5599]], "relaxed_in": "r²SCAN", "starting_structure": "a calculated one from the Materials Project"}, "ground_state": {"method": "r²SCAN", "program": "our DFT code", "energy_above_hull_meV_per_atom": 140, "magnetic_order": "none"}, "notes_on_the_results": {"notes": ["VASP then ran DD-RSH-CAM on five of the defect's structures and on the perfect cell, with the atoms held. Those are the states that were stable in r²SCAN or might become so, and the hybrid hasn't tested any other charge. The valence-band top is the perfect cell's highest level, moved by r²SCAN's step from its k-point to the true top, and the gap of 6.2 eV is DD-RSH-CAM's by our DFT code. DD-RSH-CAM's share of exact exchange falls from 100% at short range to 27% at long range, which is the inverse of the crystal's electronic permittivity, and is half way between at 0.3 Å.", "As the Fermi level rises through the gap, the defect's charge goes from +2 to 0, then −2. (+2/0) lies 4.24 eV above the valence-band top and 2.00 eV below the conduction-band bottom. It takes more than one electron at once (negative U), and there the charge +1 lies 0.20 eV higher. (0/−2) lies 5.48 eV above the valence-band top and 0.76 eV below the conduction-band bottom. It takes more than one electron at once, but there the charge −1 lies 0.10 eV higher, so near that a negative U isn't shown.", "Counting from the valence-band top, the study from r²SCAN's energies, in HSE06's gap of 4.7 eV, has (+2/0) at 2.99 eV; (0/−2) at 4.54 eV. That puts (+2/0) 1.74 eV and (0/−2) 0.19 eV below HSE06's conduction-band bottom.", "At a charge of +2, its 2 nearest Ge (at first 1.91 Å away) move about 0.25 Å outwards, and its 2 nearest Mg (at first 2.27 Å away) move about 0.2 Å outwards. At a charge of 0, its 2 nearest Ge (at first 1.91 Å away) move about 0.1 Å inwards, and its 2 nearest Mg (at first 2.27 Å away) move about 0.15 Å outwards. At a charge of −2, its 2 nearest Ge (at first 1.91 Å away) move about 0.2 Å inwards, and its 2 nearest Mg (at first 2.27 Å away) move about 0.05 Å outwards.", "At a charge of −2, DD-RSH-CAM leaves a force of 0.8 eV/Å, net of any in the perfect cell, on an atom, so that state might gain up to some tenths of an eV by relaxing.", "The remaining notes are on the crystal's structure and ground state.", "The crystal lies 140 meV per atom above another structure of this formula, a measured one (COD 9000963) in space group C2/c."]}, "run_times": {"this_property": ["Our DFT code, r²SCAN DFPT permittivity and Born charges with their ground state (10 atoms, 120 k-points, further k-points of its own for the field's response): 8 s on 16 vCPUs (AMD EPYC).", "Our DFT code, RPA@r²SCAN dielectric matrix at one q-point with its ground state (10 atoms, 6 k-points, 816 empty bands, 150 eV screening cutoff): 11 s on 4 vCPUs (AMD EPYC).", "Our DFT code, DD-RSH-CAM single point (10 atoms, 81 k-points): 13 s on 16 vCPUs (AMD EPYC).", "Our DFT code, DD-RSH-CAM's screened stand-in single point with band energies (10 atoms, 81 k-points, bands at 4 k-points): 46 s on 16 vCPUs (AMD EPYC).", "Our DFT code, r²SCAN single point (10 atoms, 120 k-points): 8 s on 4 vCPUs (AMD EPYC).", "Our DFT code, HSE06 single point with band energies (10 atoms, 81 k-points, bands at 4 k-points): 24 s on 16 vCPUs (AMD EPYC).", "Our DFT code, r²SCAN single point with band energies (10 atoms, 300 k-points, bands at 4 k-points): 18 s on 4 vCPUs (AMD EPYC).", "Our DFT code, r²SCAN DFPT Γ-point phonons, permittivity and Born charges with their ground state (10 atoms, 120 k-points, further k-points of its own for the field's response): 12 s on 16 vCPUs (AMD EPYC).", "pydefect, finite-size charge corrections, 18 runs: 2 to 4 s each on 4 vCPUs (AMD EPYC), summing to 48 s.", "Its runs, timed or not, include those on the perfect crystal, and the semilocal search for the defect's structures."]}}